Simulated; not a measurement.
{"series": "on hydroxylated α-Al₂O₃(0001), with 15.3 bridging OH per nm²: a surface O displaces CO from M(CO)₆", "what_changes": "the central atom M", "about": "These values are gathered from the members' own records, and the series may have further members that aren't given here. A pair of members is compared in the methods that have both. The methods disagree on it if two put it in opposite orders, each by more than any stated margin, and it's otherwise too close to tell if one is within that margin. Signs are counted likewise. A percentage is null where the mean size is within the margin. Agreement between methods doesn't show that they're right.", "quantities": [{"quantity": "the barrier from the lowest earlier minimum on the surface to the saddle, in eV", "methods_and_checks": ["Plane-wave PAW DFT on slabs in the DFT code, with no zero-point terms. A learned potential proposed the structures, r²SCAN+rVV10 converged them, and any other method is a single point on those. This sort of step hasn't been checked against measurements. Where 17 of our saddles' energies from the gas were set against experiments, mostly for small molecules on silicon and metals, r²SCAN+rVV10 was off by 0.38 eV on average (70% of their mean size), and too low in 16. On the same structures the error was 0.30 eV (55%) in rev-vdW-DF2, 0.28 eV (51%) in RPBE. RPBE has no dispersion term, so can put a state that dispersion binds, as it does a large adsorbed molecule, far too high. The methods' agreement is therefore also counted without it."], "members": [{"member": "Cr", "note": "Its own record lists a doubt. Its saddle is very loose, or another motion's.", "r²SCAN+rVV10": 1.65, "HSE06-D3(BJ)": 1.56, "rev-vdW-DF2": 1.66, "RPBE": 1.85, "ωB97M-V": 1.44}, {"member": "W", "note": "Its own record lists a doubt.", "r²SCAN+rVV10": 1.64, "HSE06-D3(BJ)": 1.58, "rev-vdW-DF2": 1.66, "RPBE": 2.08, "ωB97M-V": 1.56}], "agreement": {"margin": 0.03, "all methods but RPBE": {"on_each_member's_sign": {"agree": 2, "disagree": 0}, "on_each_pair's_order": {"agree": 0, "disagree": 0, "too_close_to_tell": 1}}, "all methods": {"on_each_member's_sign": {"agree": 2, "disagree": 0}, "on_each_pair's_order": {"agree": 0, "disagree": 0, "too_close_to_tell": 1}}, "HSE06-D3(BJ) against r²SCAN+rVV10": {"on_each_member's_sign": {"agree": 2, "disagree": 0}, "on_each_pair's_order": {"agree": 0, "disagree": 0, "too_close_to_tell": 1}, "mean_difference": -0.075, "mean_absolute_difference_as_percent_of_the_mean_size": 4.6, "mean_absolute_difference_in_changes_between_members_as_percent_of_their_mean_size": null}, "rev-vdW-DF2 against r²SCAN+rVV10": {"on_each_member's_sign": {"agree": 2, "disagree": 0}, "on_each_pair's_order": {"agree": 0, "disagree": 0, "too_close_to_tell": 1}, "mean_difference": 0.015, "mean_absolute_difference_as_percent_of_the_mean_size": 0.9, "mean_absolute_difference_in_changes_between_members_as_percent_of_their_mean_size": null}, "ωB97M-V against r²SCAN+rVV10": {"on_each_member's_sign": {"agree": 2, "disagree": 0}, "on_each_pair's_order": {"agree": 0, "disagree": 0, "too_close_to_tell": 1}, "mean_difference": -0.145, "mean_absolute_difference_as_percent_of_the_mean_size": 8.8, "mean_absolute_difference_in_changes_between_members_as_percent_of_their_mean_size": null}, "RPBE against r²SCAN+rVV10": {"on_each_member's_sign": {"agree": 2, "disagree": 0}, "on_each_pair's_order": {"agree": 0, "disagree": 0, "too_close_to_tell": 1}, "mean_difference": 0.32, "mean_absolute_difference_as_percent_of_the_mean_size": 19.5, "mean_absolute_difference_in_changes_between_members_as_percent_of_their_mean_size": null}}}, {"quantity": "the largest rise on the whole way from the reactants to the products, any desorption included, in eV", "methods_and_checks": ["Plane-wave PAW DFT on slabs in the DFT code, with no zero-point terms. A learned potential proposed the structures, r²SCAN+rVV10 converged them, and any other method is a single point on those. This sort of step hasn't been checked against measurements. Where 17 of our saddles' energies from the gas were set against experiments, mostly for small molecules on silicon and metals, r²SCAN+rVV10 was off by 0.38 eV on average (70% of their mean size), and too low in 16. On the same structures the error was 0.30 eV (55%) in rev-vdW-DF2, 0.28 eV (51%) in RPBE. RPBE has no dispersion term, so can put a state that dispersion binds, as it does a large adsorbed molecule, far too high. The methods' agreement is therefore also counted without it."], "members": [{"member": "Cr", "note": "Its own record lists a doubt. Its saddle is very loose, or another motion's.", "r²SCAN+rVV10": 1.65, "HSE06-D3(BJ)": 1.56, "rev-vdW-DF2": 1.66, "RPBE": 2.01, "ωB97M-V": 1.44}, {"member": "W", "note": "Its own record lists a doubt.", "r²SCAN+rVV10": 1.64, "HSE06-D3(BJ)": 1.58, "rev-vdW-DF2": 1.66, "RPBE": 2.25, "ωB97M-V": 1.56}], "agreement": {"margin": 0.03, "all methods but RPBE": {"on_each_member's_sign": {"agree": 2, "disagree": 0}, "on_each_pair's_order": {"agree": 0, "disagree": 0, "too_close_to_tell": 1}}, "all methods": {"on_each_member's_sign": {"agree": 2, "disagree": 0}, "on_each_pair's_order": {"agree": 0, "disagree": 0, "too_close_to_tell": 1}}, "HSE06-D3(BJ) against r²SCAN+rVV10": {"on_each_member's_sign": {"agree": 2, "disagree": 0}, "on_each_pair's_order": {"agree": 0, "disagree": 0, "too_close_to_tell": 1}, "mean_difference": -0.075, "mean_absolute_difference_as_percent_of_the_mean_size": 4.6, "mean_absolute_difference_in_changes_between_members_as_percent_of_their_mean_size": null}, "rev-vdW-DF2 against r²SCAN+rVV10": {"on_each_member's_sign": {"agree": 2, "disagree": 0}, "on_each_pair's_order": {"agree": 0, "disagree": 0, "too_close_to_tell": 1}, "mean_difference": 0.015, "mean_absolute_difference_as_percent_of_the_mean_size": 0.9, "mean_absolute_difference_in_changes_between_members_as_percent_of_their_mean_size": null}, "ωB97M-V against r²SCAN+rVV10": {"on_each_member's_sign": {"agree": 2, "disagree": 0}, "on_each_pair's_order": {"agree": 0, "disagree": 0, "too_close_to_tell": 1}, "mean_difference": -0.145, "mean_absolute_difference_as_percent_of_the_mean_size": 8.8, "mean_absolute_difference_in_changes_between_members_as_percent_of_their_mean_size": null}, "RPBE against r²SCAN+rVV10": {"on_each_member's_sign": {"agree": 2, "disagree": 0}, "on_each_pair's_order": {"agree": 0, "disagree": 0, "too_close_to_tell": 1}, "mean_difference": 0.485, "mean_absolute_difference_as_percent_of_the_mean_size": 29.5, "mean_absolute_difference_in_changes_between_members_as_percent_of_their_mean_size": null}}}, {"quantity": "the saddle's energy from the gas, in eV", "methods_and_checks": ["Plane-wave PAW DFT on slabs in the DFT code, with no zero-point terms. A learned potential proposed the structures, r²SCAN+rVV10 converged them, and any other method is a single point on those. This sort of step hasn't been checked against measurements. Where 17 of our saddles' energies from the gas were set against experiments, mostly for small molecules on silicon and metals, r²SCAN+rVV10 was off by 0.38 eV on average (70% of their mean size), and too low in 16. On the same structures the error was 0.30 eV (55%) in rev-vdW-DF2, 0.28 eV (51%) in RPBE. RPBE has no dispersion term, so can put a state that dispersion binds, as it does a large adsorbed molecule, far too high. The methods' agreement is therefore also counted without it."], "members": [{"member": "Cr", "note": "Its own record lists a doubt. Its saddle is very loose, or another motion's.", "r²SCAN+rVV10": 1.2, "HSE06-D3(BJ)": 1.02, "rev-vdW-DF2": 1.3, "RPBE": 2.03, "ωB97M-V": 0.97}, {"member": "W", "note": "Its own record lists a doubt.", "r²SCAN+rVV10": 1.19, "HSE06-D3(BJ)": 1.01, "rev-vdW-DF2": 1.29, "RPBE": 2.25, "ωB97M-V": 1.08}], "agreement": {"margin": 0.03, "all methods but RPBE": {"on_each_member's_sign": {"agree": 2, "disagree": 0}, "on_each_pair's_order": {"agree": 0, "disagree": 0, "too_close_to_tell": 1}}, "all methods": {"on_each_member's_sign": {"agree": 2, "disagree": 0}, "on_each_pair's_order": {"agree": 0, "disagree": 0, "too_close_to_tell": 1}}, "HSE06-D3(BJ) against r²SCAN+rVV10": {"on_each_member's_sign": {"agree": 2, "disagree": 0}, "on_each_pair's_order": {"agree": 0, "disagree": 0, "too_close_to_tell": 1}, "mean_difference": -0.18, "mean_absolute_difference_as_percent_of_the_mean_size": 15.1, "mean_absolute_difference_in_changes_between_members_as_percent_of_their_mean_size": null}, "rev-vdW-DF2 against r²SCAN+rVV10": {"on_each_member's_sign": {"agree": 2, "disagree": 0}, "on_each_pair's_order": {"agree": 0, "disagree": 0, "too_close_to_tell": 1}, "mean_difference": 0.1, "mean_absolute_difference_as_percent_of_the_mean_size": 8.4, "mean_absolute_difference_in_changes_between_members_as_percent_of_their_mean_size": null}, "ωB97M-V against r²SCAN+rVV10": {"on_each_member's_sign": {"agree": 2, "disagree": 0}, "on_each_pair's_order": {"agree": 0, "disagree": 0, "too_close_to_tell": 1}, "mean_difference": -0.17, "mean_absolute_difference_as_percent_of_the_mean_size": 14.2, "mean_absolute_difference_in_changes_between_members_as_percent_of_their_mean_size": null}, "RPBE against r²SCAN+rVV10": {"on_each_member's_sign": {"agree": 2, "disagree": 0}, "on_each_pair's_order": {"agree": 0, "disagree": 0, "too_close_to_tell": 1}, "mean_difference": 0.945, "mean_absolute_difference_as_percent_of_the_mean_size": 79.1, "mean_absolute_difference_in_changes_between_members_as_percent_of_their_mean_size": null}}}, {"quantity": "the adsorption energy, in eV", "methods_and_checks": ["Plane-wave PAW DFT on slabs in the DFT code, with no zero-point terms. A learned potential proposed the structures, r²SCAN+rVV10 converged them, and any other method is a single point on those. This sort of step hasn't been checked against measurements. Where 17 of our saddles' energies from the gas were set against experiments, mostly for small molecules on silicon and metals, r²SCAN+rVV10 was off by 0.38 eV on average (70% of their mean size), and too low in 16. On the same structures the error was 0.30 eV (55%) in rev-vdW-DF2, 0.28 eV (51%) in RPBE. RPBE has no dispersion term, so can put a state that dispersion binds, as it does a large adsorbed molecule, far too high. The methods' agreement is therefore also counted without it."], "members": [{"member": "Cr", "note": "Its own record lists a doubt.", "r²SCAN+rVV10": -0.45, "HSE06-D3(BJ)": -0.54, "rev-vdW-DF2": -0.37, "RPBE": 0.16, "ωB97M-V": -0.47}, {"member": "W", "note": "Its own record lists a doubt.", "r²SCAN+rVV10": -0.45, "HSE06-D3(BJ)": -0.57, "rev-vdW-DF2": -0.37, "RPBE": 0.17, "ωB97M-V": -0.48}], "agreement": {"margin": 0.03, "all methods but RPBE": {"on_each_member's_sign": {"agree": 2, "disagree": 0}, "on_each_pair's_order": {"agree": 0, "disagree": 0, "too_close_to_tell": 1}}, "all methods": {"on_each_member's_sign": {"agree": 0, "disagree": 2}, "on_each_pair's_order": {"agree": 0, "disagree": 0, "too_close_to_tell": 1}}, "HSE06-D3(BJ) against r²SCAN+rVV10": {"on_each_member's_sign": {"agree": 2, "disagree": 0}, "on_each_pair's_order": {"agree": 0, "disagree": 0, "too_close_to_tell": 1}, "mean_difference": -0.105, "mean_absolute_difference_as_percent_of_the_mean_size": 23.3, "mean_absolute_difference_in_changes_between_members_as_percent_of_their_mean_size": null}, "rev-vdW-DF2 against r²SCAN+rVV10": {"on_each_member's_sign": {"agree": 2, "disagree": 0}, "on_each_pair's_order": {"agree": 0, "disagree": 0, "too_close_to_tell": 1}, "mean_difference": 0.08, "mean_absolute_difference_as_percent_of_the_mean_size": 17.8, "mean_absolute_difference_in_changes_between_members_as_percent_of_their_mean_size": null}, "ωB97M-V against r²SCAN+rVV10": {"on_each_member's_sign": {"agree": 2, "disagree": 0}, "on_each_pair's_order": {"agree": 0, "disagree": 0, "too_close_to_tell": 1}, "mean_difference": -0.025, "mean_absolute_difference_as_percent_of_the_mean_size": 5.6, "mean_absolute_difference_in_changes_between_members_as_percent_of_their_mean_size": null}, "RPBE against r²SCAN+rVV10": {"on_each_member's_sign": {"agree": 0, "disagree": 2}, "on_each_pair's_order": {"agree": 0, "disagree": 0, "too_close_to_tell": 1}, "mean_difference": 0.615, "mean_absolute_difference_as_percent_of_the_mean_size": 136.7, "mean_absolute_difference_in_changes_between_members_as_percent_of_their_mean_size": null}}}, {"quantity": "the reaction energy, in eV", "methods_and_checks": ["Plane-wave PAW DFT on slabs in the DFT code, with no zero-point terms. A learned potential proposed the structures, r²SCAN+rVV10 converged them, and any other method is a single point on those. This sort of step hasn't been checked against measurements. Where 17 of our saddles' energies from the gas were set against experiments, mostly for small molecules on silicon and metals, r²SCAN+rVV10 was off by 0.38 eV on average (70% of their mean size), and too low in 16. On the same structures the error was 0.30 eV (55%) in rev-vdW-DF2, 0.28 eV (51%) in RPBE. RPBE has no dispersion term, so can put a state that dispersion binds, as it does a large adsorbed molecule, far too high. The methods' agreement is therefore also counted without it."], "members": [{"member": "Cr", "note": "Its own record lists a doubt.", "r²SCAN+rVV10": 0.55, "HSE06-D3(BJ)": 0.44, "rev-vdW-DF2": 0.68, "RPBE": 1.69, "ωB97M-V": 0.42}, {"member": "W", "note": "Its own record lists a doubt.", "r²SCAN+rVV10": 0.35, "HSE06-D3(BJ)": 0.16, "rev-vdW-DF2": 0.49, "RPBE": 1.56, "ωB97M-V": 0.22}], "agreement": {"margin": 0.03, "all methods but RPBE": {"on_each_member's_sign": {"agree": 2, "disagree": 0}, "on_each_pair's_order": {"agree": 1, "disagree": 0}}, "all methods": {"on_each_member's_sign": {"agree": 2, "disagree": 0}, "on_each_pair's_order": {"agree": 1, "disagree": 0}}, "HSE06-D3(BJ) against r²SCAN+rVV10": {"on_each_member's_sign": {"agree": 2, "disagree": 0}, "on_each_pair's_order": {"agree": 1, "disagree": 0}, "mean_difference": -0.15, "mean_absolute_difference_as_percent_of_the_mean_size": 33.3, "mean_absolute_difference_in_changes_between_members_as_percent_of_their_mean_size": 40.0}, "rev-vdW-DF2 against r²SCAN+rVV10": {"on_each_member's_sign": {"agree": 2, "disagree": 0}, "on_each_pair's_order": {"agree": 1, "disagree": 0}, "mean_difference": 0.135, "mean_absolute_difference_as_percent_of_the_mean_size": 30.0, "mean_absolute_difference_in_changes_between_members_as_percent_of_their_mean_size": 5.0}, "ωB97M-V against r²SCAN+rVV10": {"on_each_member's_sign": {"agree": 2, "disagree": 0}, "on_each_pair's_order": {"agree": 1, "disagree": 0}, "mean_difference": -0.13, "mean_absolute_difference_as_percent_of_the_mean_size": 28.9, "mean_absolute_difference_in_changes_between_members_as_percent_of_their_mean_size": 0.0}, "RPBE against r²SCAN+rVV10": {"on_each_member's_sign": {"agree": 2, "disagree": 0}, "on_each_pair's_order": {"agree": 1, "disagree": 0}, "mean_difference": 1.17, "mean_absolute_difference_as_percent_of_the_mean_size": 261.1, "mean_absolute_difference_in_changes_between_members_as_percent_of_their_mean_size": 35.0}}}]}